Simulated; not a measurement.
{"formula": "Tm2ReB6", "space_group": "Pbam", "property": "electric field gradients and quadrupole couplings", "method": {"name": "r²SCAN", "program": "our DFT code", "known_error": "In our tests on 74 crystals, 83 quadrupole couplings of various elements lay typically 10% from the measured ones, and within 25% four times in five, though small ones can be far off."}, "notes": ["The gradients are for atoms at rest. Vzz is the tensor's principal value of largest size. A coupling is the size of eQVzz/h, for the isotope's tabulated quadrupole moment Q (Stone, IAEA, INDC(NDS)-0833, 2021). A site's number counts its element's sites in the structure's order. The gradients are calculated with harder PAW data than usual, which can change the gradients at elements other than Re by about a tenth.", "Spin–orbit coupling is left out, which can move the gradients at and beside Re. In our tests it moved some heavy elements' by next to nothing, and Bi's in Bi₂Se₃ by over half.", "In our tests on five metals of lanthanides with 4f in the core, each relaxed in both codes, our DFT code's and VASP's gradients at atoms other than the lanthanide and Pt differed by up to a quarter, and small ones and their asymmetries by more.", "Any hyperfine field from the 4f moments of Tm is left out.", "The remaining notes are on the crystal's structure and ground state.", "Tm is calculated as trivalent, with its 4f electrons held in the core, so their moment and levels are left out. Its PAW file is pslibrary's, regenerated with an added f projector that was set by agreement with VASP.", "The ground state's values with spin–orbit coupling are our DFT code's without it, plus the changes that VASP finds in r²SCAN, since our DFT code can't add it with our PAW files that hold 4f electrons in the core."], "caution": "Some of these results are doubtful; see the notes after them.", "values": {"sites": {"Tm1": {"Vzz_1e21_V_per_m2": null}, "Tm2": {"Vzz_1e21_V_per_m2": null}, "Re": {"Vzz_1e21_V_per_m2": 10.4, "asymmetry": 0.19, "Vzz_axis": "at 76° to its shortest bond (to B)", "isotope": "187Re", "quadrupole_coupling_size_MHz": 490, "highest_NQR_line_MHz": 146}, "B1": {"Vzz_1e21_V_per_m2": -0.46, "asymmetry": 0.26, "isotope": "11B", "quadrupole_coupling_size_MHz": 0.448, "highest_NQR_line_MHz": 0.226}, "B2": {"Vzz_1e21_V_per_m2": -0.73, "asymmetry": 0.58, "isotope": "11B", "quadrupole_coupling_size_MHz": 0.713, "highest_NQR_line_MHz": 0.376}, "B3": {"Vzz_1e21_V_per_m2": -0.63, "asymmetry": 0.6, "isotope": "11B", "quadrupole_coupling_size_MHz": 0.617, "highest_NQR_line_MHz": 0.327}, "B4": {"Vzz_1e21_V_per_m2": -0.72, "asymmetry": 0.82, "isotope": "11B", "quadrupole_coupling_size_MHz": 0.709, "highest_NQR_line_MHz": 0.392}, "B5": {"Vzz_1e21_V_per_m2": -0.66, "asymmetry": 0.96, "isotope": "11B", "quadrupole_coupling_size_MHz": 0.65, "highest_NQR_line_MHz": 0.371}, "B6": {"Vzz_1e21_V_per_m2": -0.43, "asymmetry": 0.25, "isotope": "11B", "quadrupole_coupling_size_MHz": 0.425, "highest_NQR_line_MHz": 0.215}}}, "structure": {"cell": {"a": 9.081, "b": 11.433, "c": 3.63}, "sites": [["Tm", "4g", 0.0572, 0.1301, 0], ["Tm", "4g", 0.1767, 0.414, 0], ["Re", "4g", 0.1385, 0.6794, 0], ["B", "4h", 0.0186, 0.2881, 0.5], ["B", "4h", 0.053, 0.5668, 0.5], ["B", "4h", 0.0996, 0.9722, 0.5], ["B", "4h", 0.1305, 0.8151, 0.5], ["B", "4h", 0.2076, 0.2352, 0.5], ["B", "4h", 0.2502, 0.0809, 0.5]], "relaxed_in": "r²SCAN", "starting_structure": "a calculated one from the Materials Project"}, "ground_state": {"method": "r²SCAN", "program": "our DFT code", "energy_above_hull_meV_per_atom": 0, "magnetic_order_without_4f_moments": "none"}, "notes_on_the_results": {"notes": ["In 10²¹ V/m², Vzz comes out as +3.96 (asymmetry 0.94) at Tm1 and −6.7 (asymmetry 0.92) at Tm2. That isn't given as a value, since the 4f electrons are frozen as a round shell, which leaves out their own gradient.", "By Löwdin's projections, Re's d orbitals hold 5.79 electrons, and dxy + dx²−y² − (dxz + dyz)/2 − dz² is 0.00, with z along the axis of Vzz. These counts move charge from anions to cations, so they compare only between sites with like neighbours, and to about 0.03 electron. A positive imbalance makes Vzz more positive, but uneven p orbitals, which aren't counted, often outweigh it.", "At B1, B2, B3, B4, B5 and B6, a coarser mesh of k-points may change the gradient by up to a quarter, or by 0.04 × 10²¹ V/m² where it is small.", "Where the asymmetry is near 1, Vzz's sign and axis say little."]}, "run_times": {"this_property": ["Our DFT code, r²SCAN single point with electric field gradients, 2 runs (36 atoms, 800 eV cutoff): 29 s (144 k-points) and 61 s (280 k-points) on 16 vCPUs (AMD EPYC).", "Our DFT code, r²SCAN single point (36 atoms, 240 k-points): 31 s on 16 vCPUs (AMD EPYC).", "Together these used 32 vCPU-minutes."]}}